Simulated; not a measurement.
{"formula": "Sr3Rh2Zn4", "space_group": "C2/m", "property": "plasma frequency and Fermi velocity", "method": {"name": "r²SCAN", "program": "The DFT code and BoltzTraP2 26.3.1", "known_error": "In our tests on 28 metals, its plasma frequencies missed the measured ones by 13% in the median and were mostly too high, most of all in the magnets Fe and FeSn, at 1.7 and 2.6 times the measured."}, "notes": ["BoltzTraP2 interpolated the bands from 757 irreducible k-points. The sums over the Fermi surface are at 300 K, without spin–orbit coupling. The plasma frequency is Drude's, unscreened. All electrons are taken to have one mean free path λ, which isn't calculated. Correlations that make electrons heavier are left out."], "structure": {"cell": {"a": 11.557, "b": 4.338, "c": 8.686, "beta": 100.94}, "sites": [["Sr", "2a", 0, 0, 0], ["Sr", "4i", 0.3269, 0, 0.3444], ["Rh", "4i", 0.3942, 0, 0.724], ["Zn", "4i", 0.0514, 0, 0.3781], ["Zn", "4i", 0.2816, 0, 0.9369]], "relaxed_in": "r²SCAN", "starting_structure": "a calculated one from the Alexandria database"}, "values": {"plasma_frequency_eV": 4.24, "rms_fermi_velocity_1e5_m_per_s": 6.03, "resistivity_times_mean_free_path_1e-16_ohm_m2": 17.4, "lowest_plasma_frequency_eV": 3.11, "highest_plasma_frequency_eV": 4.74, "resistivity_times_mean_free_path_along_best_axis_1e-16_ohm_m2": 14.3, "resistivity_times_mean_free_path_along_worst_axis_1e-16_ohm_m2": 29.9}, "ground_state": {"method": "r²SCAN", "program": "dft", "energy_above_hull_meV_per_atom": 53, "magnetic_order": "none"}, "notes_on_the_results": {"notes": ["The plasma frequency is 4.74 eV at 11° from [10−1], 4.67 along b and 3.11 at 5° from [101], with a root mean square of 4.24. On their own k-mesh, these sums have 0.45 states per eV and atom at the Fermi level.", "The resistivity times λ is 14.3 × 10⁻¹⁶ Ω m² along b, 14.4 at 10° from [10−1] and 29.9 at 6° from [101], with a harmonic mean of 17.4."]}, "run_times": {"this_property": ["r²SCAN single point with band energies, 5 runs (9 atoms, 200 k-points): from 13 s (bands at 112 k-points) to 25 s (bands at 757 k-points) on 16 vCPUs (AMD EPYC), summing to 1.8 min.", "BoltzTraP2, band interpolation and Boltzmann transport, 3 runs (9 atoms, 5 bands): from 4 s (112 irreducible k-points) to 6 s (757 irreducible k-points) on 4 vCPUs (AMD EPYC), summing to 15 s.", "Together these used 29 vCPU-minutes."]}}